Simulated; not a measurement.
{"formula": "SrLa2Ag2", "space_group": "Cmcm", "property": "orbital make-up of the electronic states", "method": {"name": "r²SCAN, with Löwdin's projections of the states", "program": "our DFT code", "known_error": "In our tests on 61 crystals, our DFT code and VASP agreed within 0.05 eV on a centre and 1 point on a share nine times in ten, but another choice of orbitals often changes a share by 10 to 60% of itself, and typically moves a centre by 0.1 eV, or by 0.3 for an early metal's d and 0.7 for a metal's p."}, "notes": ["Our DFT code projects the states on free atoms' orbitals, made orthogonal by Löwdin's method, and our own script averages over energy, so counts and shares are approximate.", "A shell's centre is the mean energy of the middle 80% of its filled states, over all its element's atoms, and its marks are the means around their 10% and 90% points. Its count includes its share of the bonds, so a formally empty shell has one too.", "Energies are from the Fermi level, and states are counted down to −12 eV, or −17 for La 5d. A shell may have gaps between its marks, so its centre is a mean and needn't be a level. Weight in a distant band can pull a mark far out, and the centre too.", "Densities of states are of both spins, and are converged to about 5%, except beside narrow peaks and in dips. Those at the Fermi level are averaged over about 0.1 eV, so beside a steep edge they take in its tail.", "The rest of the states lies in shells that aren't named, such as most elements' outer s, or in no orbital, as between the atoms. Most metals' empty p shells aren't projected on, so their neighbours' counts and shares take in part of that weight.", "The empty d shell of Sr is projected on for the shares, and not for the counts.", "The d shells of Sr and La are wide enough to take in part of the neighbours' states, so their weight in the filled states and at the Fermi level can be too high.", "The f shell of La is empty in the free atom, so its count is mixed in from other states, and its weight in the filled states and at the Fermi level depends much on the projection."], "values": {"filled_shells": {"La 5d": {"electrons_per_atom": 2.5, "centre_eV": -1.19, "lower_mark_eV": -3.9, "upper_mark_eV": -0.2}, "La 4f": {"electrons_per_atom": 0.1, "centre_eV": -1.21, "lower_mark_eV": -5.0, "upper_mark_eV": -0.1}, "Ag 4d": {"electrons_per_atom": 9.8, "centre_eV": -5.01, "lower_mark_eV": -5.2, "upper_mark_eV": -4.7}}, "states_at_the_fermi_level_per_eV_per_atom": 0.96, "mean_states_per_eV_per_atom_in_ranges_from_the_fermi_level": {"−1.5 to 0 eV": 0.75, "−0.3 to 0 eV": 0.82, "0 to 0.3 eV": 0.91, "0 to 1.5 eV": 1.21}, "shares_at_the_fermi_level_percent": {"La 5d": 56, "Sr 4d": 14, "La 4f": 6, "Ag 4d": 3, "the rest": 21}, "states_at_the_fermi_level_per_eV_per_atom_of_its_element": {"Sr 4d": 0.69, "La 5d": 1.35, "La 4f": 0.13, "Ag 4d": 0.068}}, "structure": {"cell": {"a": 3.774, "b": 29.201, "c": 5.561}, "sites": [["Sr", "4c", 0, 0.1397, 0.25], ["La", "4c", 0, 0.7689, 0.25], ["La", "4c", 0, 0.9509, 0.25], ["Ag", "4c", 0, 0.3583, 0.25], ["Ag", "4c", 0, 0.5385, 0.25]], "relaxed_in": "r²SCAN", "starting_structure": "a calculated one from the Alexandria database"}, "ground_state": {"method": "r²SCAN", "program": "our DFT code", "energy_above_hull_meV_per_atom": 45, "magnetic_order": "none"}, "notes_on_the_results": {"notes": ["Within 1.5 eV of the Fermi level the density of states, per eV and atom and averaged over about 0.1 eV, is highest (3.41) at the upper end of that range. Within 1.5 eV of the Fermi level it is lowest (0.27) at the lower end of that range."]}, "run_times": {"this_property": ["Our DFT code, r²SCAN single point with density of states, 2 runs (10 atoms, 700 k-points, 3,888-point k-mesh for the density of states): 86 s to 2.2 min each on 16 vCPUs (AMD EPYC).", "Of these, the runs added for the analysis of the shells (methods run: r²SCAN) used 23 vCPU-minutes.", "Of these, the runs added for the analysis of the Fermi level (methods run: r²SCAN) used 35 vCPU-minutes.", "A calculation may also rest on runs that weren't added for it."]}}